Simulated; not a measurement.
{"formula": "Zn3Te2Se", "space_group": "Cc", "property": "infrared spectrum", "method": {"name": "r²SCAN+rVV10, from the harmonic vibrations at Γ and the Born charges, with the response to a field in r²SCAN", "program": "dft", "known_error": "In our tests of r²SCAN on 200 measured infrared and Raman lines of 41 crystals, half of the frequencies were within 1.6% and nine in ten within 7%, soft ones worst, but no intensity was compared with a measurement."}, "notes": ["By symmetry, the optical modes are 16A′ + 17A″, seen in both Raman and infrared spectra.", "Only a few kinds of bond are examined in naming a mode's motion, so it may also stretch others.", "The lines are at their harmonic, transverse frequencies. Stability away from Γ wasn't calculated. Intensities are areas, averaged over directions and for a mole of the formula as it's written. A relative one has the largest as 100. Brackets give the direction of the field that is absorbed. Only the main shares of the kinetic energy are given.", "The values leave out spin–orbit coupling.", "The remaining notes are on the crystal's structure and ground state.", "The gap in r²SCAN+rVV10 is typically 20 to 30% too narrow, by our tests.", "With spin–orbit coupling a gap in r²SCAN+rVV10 is usually too narrow, so it needn't be nearer the real one than the gap without."], "caution": "Some of these results are doubtful; see the notes after them.", "structure": {"cell": {"a": 7.269, "b": 12.589, "c": 7.265, "beta": 109.43}, "sites": [["Zn", "4a", 0, 0.0751, 0], ["Zn", "4a", 0.0044, 0.2396, 0.5187], ["Zn", "4a", 0.0268, 0.4165, 0.0199], ["Te", "4a", 0.3847, 0.0846, 0.1374], ["Te", "4a", 0.3854, 0.253, 0.6371], ["Se", "4a", 0.3853, 0.42, 0.1382]], "relaxed_in": "r²SCAN+rVV10", "starting_structure": "a calculated one from the Alexandria database"}, "values": {"infrared_active_lines": 33, "strongest_line_cm-1": 183, "its_intensity_km_per_mol": 146, "total_intensity_km_per_mol": 916, "highest_polar_longitudinal_frequency_cm-1": 229, "lines": [{"frequency_cm-1": 46, "symmetry": "A″ (∥ b)", "relative_intensity": 0, "raman_active": true, "kinetic_energy": "Te 47%, Zn 41%"}, {"frequency_cm-1": 46, "symmetry": "A′ (⊥ b)", "relative_intensity": 0, "raman_active": true, "kinetic_energy": "Te 47%, Zn 42%"}, {"frequency_cm-1": 57, "symmetry": "A′ (⊥ b)", "relative_intensity": 0, "raman_active": true, "kinetic_energy": "Te 50%, Zn 44%"}, {"frequency_cm-1": 60, "symmetry": "A″ (∥ b)", "relative_intensity": 0, "raman_active": true, "kinetic_energy": "Zn 49%, Te 36%, Se 15%"}, {"frequency_cm-1": 66, "symmetry": "A″ (∥ b)", "relative_intensity": 0, "raman_active": true, "kinetic_energy": "Zn 49%, Te 42%"}, {"frequency_cm-1": 67, "symmetry": "A′ (⊥ b)", "relative_intensity": 0, "raman_active": true, "kinetic_energy": "Zn 54%, Te 28%, Se 18%"}, {"frequency_cm-1": 81, "symmetry": "A′ (⊥ b)", "relative_intensity": 0, "raman_active": true, "kinetic_energy": "Zn 51%, Te 38%"}, {"frequency_cm-1": 81, "symmetry": "A″ (∥ b)", "relative_intensity": 0, "raman_active": true, "kinetic_energy": "Zn 53%, Te 36%"}, {"frequency_cm-1": 84, "symmetry": "A″ (∥ b)", "relative_intensity": 0, "raman_active": true, "kinetic_energy": "Zn 56%, Te 35%"}, {"frequency_cm-1": 86, "symmetry": "A′ (⊥ b)", "relative_intensity": 0, "raman_active": true, "kinetic_energy": "Zn 58%, Te 29%"}, {"frequency_cm-1": 140, "symmetry": "A″ (∥ b)", "relative_intensity": 0, "raman_active": true, "kinetic_energy": "Te 56%, Zn 25%, Se 19%"}, {"frequency_cm-1": 141, "symmetry": "A″ (∥ b)", "relative_intensity": 0, "raman_active": true, "kinetic_energy": "Te 67%, Zn 19%"}, {"frequency_cm-1": 142, "symmetry": "A′ (⊥ b)", "relative_intensity": 0, "raman_active": true, "kinetic_energy": "Te 54%, Zn 26%, Se 21%"}, {"frequency_cm-1": 145, "symmetry": "A′ (⊥ b)", "relative_intensity": 0, "raman_active": true, "kinetic_energy": "Te 49%, Se 30%, Zn 21%"}, {"frequency_cm-1": 153, "symmetry": "A″ (∥ b)", "relative_intensity": 0, "raman_active": true, "kinetic_energy": "Zn 42%, Te 35%, Se 23%"}, {"frequency_cm-1": 167, "symmetry": "A′ (⊥ b)", "relative_intensity": 9, "raman_active": true, "kinetic_energy": "Zn 80%, Te 18%", "motion": "stretches Zn–Te"}, {"frequency_cm-1": 169, "symmetry": "A″ (∥ b)", "relative_intensity": 0, "raman_active": true, "kinetic_energy": "Zn 73%, Te 25%", "motion": "stretches Zn–Te"}, {"frequency_cm-1": 175, "symmetry": "A′ (⊥ b)", "relative_intensity": 22, "raman_active": true, "kinetic_energy": "Zn 77%, Te 23%", "motion": "stretches Zn–Te"}, {"frequency_cm-1": 176, "symmetry": "A″ (∥ b)", "relative_intensity": 0, "raman_active": true, "kinetic_energy": "Zn 72%, Te 27%", "motion": "stretches Zn–Te"}, {"frequency_cm-1": 181, "symmetry": "A′ (⊥ b)", "relative_intensity": 66, "raman_active": true, "kinetic_energy": "Zn 62%, Te 38%", "motion": "stretches Zn–Te"}, {"frequency_cm-1": 182, "symmetry": "A″ (∥ b)", "relative_intensity": 5, "raman_active": true, "kinetic_energy": "Zn 64%, Te 36%", "motion": "stretches Zn–Te"}, {"frequency_cm-1": 182, "symmetry": "A′ (⊥ b)", "relative_intensity": 39, "raman_active": true, "kinetic_energy": "Zn 63%, Te 36%", "motion": "stretches Zn–Te"}, {"frequency_cm-1": 183, "symmetry": "A″ (∥ b)", "relative_intensity": 100, "raman_active": true, "kinetic_energy": "Zn 66%, Te 33%", "motion": "stretches Zn–Te"}, {"frequency_cm-1": 184, "symmetry": "A′ (⊥ b)", "relative_intensity": 72, "raman_active": true, "kinetic_energy": "Zn 62%, Te 38%", "motion": "stretches Zn–Te"}, {"frequency_cm-1": 187, "symmetry": "A′ (⊥ b)", "relative_intensity": 19, "raman_active": true, "kinetic_energy": "Zn 57%, Te 40%", "motion": "stretches Zn–Te"}, {"frequency_cm-1": 187, "symmetry": "A″ (∥ b)", "relative_intensity": 26, "raman_active": true, "kinetic_energy": "Zn 59%, Te 37%", "motion": "stretches Zn–Te"}, {"frequency_cm-1": 189, "symmetry": "A″ (∥ b)", "relative_intensity": 1, "raman_active": true, "kinetic_energy": "Zn 75%, Te 23%", "motion": "stretches Zn–Te"}, {"frequency_cm-1": 194, "symmetry": "A″ (∥ b)", "relative_intensity": 18, "raman_active": true, "kinetic_energy": "Se 55%, Zn 39%", "motion": "stretches Zn–Se"}, {"frequency_cm-1": 199, "symmetry": "A′ (⊥ b)", "relative_intensity": 94, "raman_active": true, "kinetic_energy": "Se 49%, Zn 48%", "motion": "stretches Zn–Se"}, {"frequency_cm-1": 207, "symmetry": "A″ (∥ b)", "relative_intensity": 4, "raman_active": true, "kinetic_energy": "Se 54%, Zn 41%", "motion": "stretches Zn–Se"}, {"frequency_cm-1": 207, "symmetry": "A′ (⊥ b)", "relative_intensity": 89, "raman_active": true, "kinetic_energy": "Se 53%, Zn 42%", "motion": "stretches Zn–Se"}, {"frequency_cm-1": 211, "symmetry": "A′ (⊥ b)", "relative_intensity": 7, "raman_active": true, "kinetic_energy": "Se 54%, Zn 41%", "motion": "stretches Zn–Se"}, {"frequency_cm-1": 211, "symmetry": "A″ (∥ b)", "relative_intensity": 55, "raman_active": true, "kinetic_energy": "Se 53%, Zn 41%", "motion": "stretches Zn–Se"}]}, "ground_state": {"method": "r²SCAN+rVV10", "program": "dft", "energy_above_hull_meV_per_atom": 13, "magnetic_order": "none"}, "notes_on_the_results": {"notes": ["The second strongest line, at 199 cm⁻¹, is 94% as strong as the strongest, so a small error could make them change places.", "The Born charges, as means over directions and each element's atoms, are 2.03 for Zn, −1.88 for Te and −2.34 for Se."]}, "run_times": {"this_property": ["r²SCAN+rVV10 finite-difference Γ-point phonons with their ground state (12 atoms, 60 k-points): 6.8 min on 4 vCPUs (AMD EPYC 9R45).", "r²SCAN DFPT permittivity and Born charges with their ground state (12 atoms, 60 k-points, 5×5×5 k-mesh for the density and further k-points of its own for the field's response): 9.6 min on 4 vCPUs (Intel Xeon).", "Together these used 66 vCPU-minutes."]}}